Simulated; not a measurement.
{"formula": "La2Rh3PdAs4", "space_group": "P-4m2", "property": "relaxed structure and formation energy", "method": {"name": "r²SCAN", "program": "dft", "known_error": "On compounds other than oxides and halides in our tests, it missed measured formation enthalpies by 0.06 eV per atom and volumes by 1.6% on average. Its competing phases and elements may have used any of our builds. Put on one zero, their energies agreed within 0.13 meV per atom in nine of ten, but about one magnetic run in fifty ended in another state."}, "notes": ["A learned potential took the relaxation's first steps, and DFT finished it. No distortion of lower symmetry was looked for, except any that an order of spins or orbitals brings, so the crystal may be unstable against one.", "The hull is built from a list of measured and predicted phases of these elements, in the same method. Most of those were relaxed by a learned potential and then loosely by DFT, which in a few left the potential's cell as it was.", "In our tests the cohesive energies of 22 transition metals missed by 0.4 eV per atom on average, and a compound carries its elements' errors in proportion.", "The states at the Fermi level are averaged over about 0.1 eV.", "A label such as Rh1 counts that element's sites, in the structure's order.", "Our list of phases has no other structure of this formula, so none was compared."], "caution": "Some of these results are doubtful; see the notes after them.", "values": {"formation_energy_eV_per_atom": -1.055, "energy_above_hull_meV_per_atom": 18, "cohesive_energy_eV_per_atom": 5.03, "band_gap_eV": 0.0, "states_at_fermi_level_per_eV_per_atom": 0.55, "unenhanced_sommerfeld_coefficient_mJ_per_K2_per_mol_of_atoms": 1.3, "density_g_per_cm3": 8.73, "volume_Å3_per_atom": 18.89, "magnetic_order": "ferromagnetic", "kind_of_order_is_decided_in_this_method": false, "net_moment_μB_per_formula_unit": 0.21, "dimensions_of_bonding": 3, "is_polar": false, "nearest_neighbours_Å": {"Rh–As": 2.46, "Pd–As": 2.57, "La–As": 3.26}, "neighbours": {"La": "8 As (4 at 3.26 and 4 at 3.31 Å), 7 Rh (2 at 3.32, 4 at 3.37 and 1 at 3.52 Å) and 2 Pd at 3.32 Å [1 more As at 3.83 Å]", "Rh1": "4 As at 2.57 Å, 4 Pd at 3.10 Å and 4 La at 3.32 Å [RhAs₄ tetrahedron, angles 106 to 117°]", "Rh2": "5 As at 2.46 Å and 5 La (4 at 3.37 and 1 at 3.52 Å) [distorted RhAs₅ square pyramid]", "Pd": "4 As at 2.57 Å, 4 Rh at 3.10 Å and 4 La at 3.32 Å [PdAs₄ tetrahedron, angles 106 to 117°]", "As1 and As2": "4 Rh at 2.46 Å and 4 La at 3.26 Å", "As3": "3 Rh (1 at 2.46 and 2 at 2.57 Å), 2 Pd at 2.57 Å and 4 La at 3.31 Å"}, "shortest_distances_of_other_pairs_Å": {"Rh–Rh": 3.81}, "lowest_mixture_of_other_formulas": [{"formula": "LaRh2As2", "space_group": "P4/nmm", "share_of_atoms": 0.5, "formation_energy_eV_per_atom": -1.066, "structure_is_from": "the Materials Project"}, {"formula": "LaRhPdAs2", "space_group": "P4/nmm", "share_of_atoms": 0.5, "formation_energy_eV_per_atom": -1.081, "structure_is_from": "OQMD"}], "energy_above_that_mixture_meV_per_atom": 18}, "structure": {"cell": {"a": 4.389, "c": 9.805}, "sites": [["La", "2g", 0, 0.5, 0.2542], ["Rh", "1a", 0, 0, 0], ["Rh", "2g", 0, 0.5, 0.6127], ["Pd", "1b", 0.5, 0.5, 0], ["As", "1c", 0.5, 0.5, 0.5], ["As", "1d", 0, 0, 0.5], ["As", "2g", 0, 0.5, 0.8636]], "relaxed_in": "r²SCAN", "before_relaxation": {"source": "a calculated one from the Alexandria database", "space_group": "P-4m2", "cell": {"a": 4.396, "c": 9.921}, "sites": [["La", "2g", 0, 0.5, 0.2529], ["Rh", "1a", 0, 0, 0], ["Rh", "2g", 0, 0.5, 0.6161], ["Pd", "1b", 0.5, 0.5, 0], ["As", "1c", 0.5, 0.5, 0.5], ["As", "1d", 0, 0, 0.5], ["As", "2g", 0, 0.5, 0.8637]]}}, "notes_on_the_results": {"notes": ["Through its 8 As, La shares faces with 4 La and 5 Rh, edges with 4 La, 2 Rh and 2 Pd, and corners with 4 La, 8 Rh and 4 Pd. Through its 4 As, Rh1 shares edges with 4 La and 4 Pd, and corners with 8 La and 8 Rh (Rh–As–Rh 117 to 121°). Through its 5 As, Rh2 shares faces with 5 La, edges with 4 Rh, and corners with 4 La, 6 Rh (Rh–As–Rh 121 to 127°) and 2 Pd. Through its 4 As, Pd shares edges with 4 La and 4 Rh, and corners with 8 La, 4 Rh and 4 Pd (Pd–As–Pd 117°).", "The formation energy is relative to double hcp La, fcc Rh, fcc Pd (ferromagnetic in r²SCAN, unlike the real metal; the moments lower that metal by about 10 meV per Pd atom) and black As (not its usual form).", "The magnetic order is undecided, since the lowest states are too close to rank with confidence. DFT often gives a metal weak moments that the real one lacks, so this one's may not be real."]}, "run_times": {"relaxation_and_ground_state": ["The learned potential PET-MAD, first guess at the structure, which DFT may not use (10 atoms): 13 s on 4 vCPUs (Intel Xeon).", "r²SCAN single point, 9 runs (10 atoms): from 14 s (192 k-points, light settings) to 29 s (192 k-points, spin-polarised, light settings) on 4 vCPUs (AMD EPYC), summing to 3.3 min.", "r²SCAN single point, 6 runs (spin-polarised): from 22 s (20 atoms, 96 k-points, light settings) to 85 s (20 atoms, 128 k-points, light settings) on 16 vCPUs (AMD EPYC), summing to 4.2 min.", "r²SCAN relaxation (10 atoms, 196 k-points, 5 steps): 37 s on 4 vCPUs (AMD EPYC).", "r²SCAN relaxation, 2 runs (10 atoms, 486 k-points, 4 steps): 17 s and 37 s (spin-polarised) on 16 vCPUs (AMD EPYC).", "r²SCAN single point with band energies (10 atoms, 486 k-points, bands at 126 k-points, spin-polarised): 27 s on 16 vCPUs (AMD EPYC).", "Together these used 1.8 vCPU-hours."]}}